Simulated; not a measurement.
{"material": "amorphous SiO₂/largely crystalline HfO₂ with an oxide layer of 50% Mg and 50% W, at 3.6×10¹⁴ cations/cm²", "family": "thinner and thicker dipole layers between amorphous silica and largely crystalline hafnia", "design": {"dopant": "Mg", "codopant": "W", "share": 50, "cations": 4}, "added_cations_1e14_per_cm2": {"Mg": 1.81, "W": 1.81}, "method": "Learned potentials made this structure. NEP89 quenched the two films, and PET-MAD relaxed them, and then, with every mass set to 25 u, melted the middle of the stack at 5000 K, held it at 3200 K for 4.5 ps, cooled it to 1400 K in 9 ps and then to 100 K, and relaxed it. r²SCAN at 500 eV (PAW, Γ point, dipole correction) then relaxed it for up to 12 steps, towards 0.12 eV/Å. Atoms tagged 0 stayed where the potentials put them, and those tagged 2 moved as one body. The undoped stacks' and crystalline oxides' values were calculated beforehand in the DFT code, with the same PAW files. A threshold shift is the vacuum step of a blank, which is the same stack with a layer of HfO₂, less this stack's. The blank's layer has as many cations as this one. What HSE06 adds to the blank is taken from a blank with eight. No cell was tested for whether bonds still join the silica to the hafnia.", "check_against_measurements": "At this dose the method failed its check. With La, Al and Y, mean shifts from the blank were 0.165 V off, where predicting no shift gives 0.166, though the three came out in the measured order. From the stack with no layer, which wasn't the check's zero, they were 0.05 V off. The measured values were interpolated or scaled from other doses, and the other elements and quantities are unchecked at this one. Measured with Mg alone, in other stacks: −0.2 V (Ritzenthaler et al., ICICDT 2015) and −0.5 V (Sato et al., VLSI Symposium 2008), both at unknown doses. No measured shift was compared for W.", "limits": "There is no silicon channel, gate metal or fixed charge, and the layer was put at the interface by hand. The potentials have no explicit long-range electrostatics. PET-MAD's energies favour large dipoles more than r²SCAN's do, so it probably exaggerates differences between layers. The slab's free faces can set its gap. The melt's height is fixed by an assumed volume for each oxide, which the added thickness mostly repeats.", "note": "This is one small glass. Its step scatters from glass to glass by 0.6 to 1.2 V, depending on the layer, so only the mean of many is a prediction. A state's shares are as the DFT code divides it among the atoms, and another division would give other shares.", "zero_of_the_shifts": "The blank only adds HfO₂ to HfO₂, which should shift nothing, yet its vacuum step lies 0.21 ± 0.05 V from that of the stack with no layer, for an unknown cause. So the zero of these shifts is unsure by about that much, and those from the blank were mostly more negative than the measured ones.", "threshold_shift_of_all_cells_V": {"mean": -0.209, "standard_error": 0.069, "cells": 128, "mean_from_the_stack_with_no_layer": 0.004}, "r2SCAN": {"vacuum_step_hafnia_less_silica_eV": -1.745, "slab_gap_eV": 2.605, "highest_filled_state_shares": {"Si": 0.04, "O": 0.95, "Hf": 0.0, "Mg": 0.01, "W": 0.0}, "lowest_empty_state_shares": {"Si": 0.0, "O": 0.38, "Hf": 0.11, "Mg": 0.0, "W": 0.51}, "threshold_shift_V": -0.213, "largest_force_left_eV_per_angstrom": 0.088, "dopants": {"Mg": {"effective_coordination_number": 4.27, "oxygen_bond_angstrom": 1.99, "share_of_its_oxygens_on_Si": 0.75, "share_of_its_oxygens_on_Hf": 0.62}, "W": {"effective_coordination_number": 4.64, "oxygen_bond_angstrom": 1.846, "share_of_its_oxygens_on_Si": 0.1, "share_of_its_oxygens_on_Hf": 0.9}}, "Si_O_Si_bridges": 43, "oxygens_on_one_Si": 10, "O_O_bonds": 0}, "structure_from_the_learned_potentials": {"cell_angstrom": [10.5, 10.5, 28.0], "elements": "Si Si Si O Si O Si O O O O Si Si Si Si O O Si O Si Si O O Si O Si O O Si O O Si O Si O Si Si O Si Si Si O O O O O O O O Si O O O O Si O O O O O O O O O O O O O O O O O O Hf Hf O O O O O O O O O Hf O O O O O O O O Hf O O O Hf O Hf O O Hf O Hf Hf Hf O O O Hf O O Hf Hf O O Hf O O Hf Hf O O O Hf Hf O O Hf Hf O Hf O O O O Hf Hf O O Hf O O Mg O O O W Mg W O O O O O", "tags": "101111000111011101011101101001101000010001110000010101001001000001010111211112112111222122212111221211221122222222112222112121111211212112121221111111111111", "positions_angstrom": [[2.985, 6.278, 11.492], [4.583, 10.281, 6.282], [5.778, 5.696, 11.186], [2.305, 2.376, 12.328], [9.707, 10.323, 11.117], [8.382, 4.129, 10.188], [7.96, 3.932, 8.667], [3.571, 0.845, 5.524], [2.392, 4.998, 7.786], [0.64, 4.856, 16.302], [5.85, 6.675, 9.881], [8.514, 6.56, 12.176], [2.43, 1.911, 6.04], [3.243, 1.253, 11.643], [5.576, 2.551, 10.489], [2.939, 0.903, 10.08], [4.439, 0.126, 7.884], [1.374, 3.69, 12.418], [9.932, 1.533, 7.54], [9.167, 3.785, 11.506], [0.276, 0.599, 13.832], [4.457, 5.988, 12.053], [4.771, 2.489, 9.062], [3.191, 8.856, 13.018], [5.776, 4.132, 10.816], [3.667, 1.329, 8.686], [3.114, 6.263, 9.888], [2.744, 3.464, 5.612], [8.448, 7.494, 6.838], [8.815, 7.632, 13.297], [3.232, 10.347, 12.437], [3.612, 7.319, 6.569], [2.033, 5.122, 12.086], [7.721, 10.218, 6.1], [0.664, 5.128, 5.92], [2.115, 6.365, 8.617], [6.062, 6.389, 8.307], [8.412, 2.771, 12.458], [2.249, 4.91, 6.161], [8.604, 1.15, 8.394], [9.87, 1.815, 5.936], [4.69, 1.95, 11.754], [10.351, 9.022, 10.368], [8.924, 6.931, 10.647], [9.361, 3.34, 5.599], [0.924, 1.578, 5.471], [7.606, 2.42, 8.209], [9.434, 7.773, 8.116], [8.337, 8.736, 5.798], [9.976, 7.614, 9.627], [4.711, 6.505, 7.447], [6.815, 1.598, 10.533], [7.852, 10.403, 7.713], [8.479, 10.07, 12.177], [9.651, 4.77, 6.342], [9.295, 4.494, 7.915], [0.718, 6.602, 9.405], [6.132, 10.405, 5.755], [3.072, 6.178, 5.512], [9.267, 5.123, 12.527], [4.128, 8.732, 5.982], [7.008, 7.414, 7.532], [8.808, 6.131, 6.008], [6.715, 4.896, 8.297], [2.352, 7.602, 7.578], [0.336, 0.452, 12.199], [8.712, 0.802, 5.357], [2.579, 7.774, 11.993], [2.51, 1.845, 7.668], [9.245, 0.798, 9.886], [6.964, 6.134, 12.167], [0.224, 3.426, 11.297], [8.535, 1.55, 22.57], [3.993, 6.703, 18.291], [5.181, 10.22, 17.9], [2.951, 10.122, 17.403], [4.737, 8.411, 13.481], [8.505, 3.301, 20.616], [10.031, 4.986, 18.886], [4.405, 1.424, 18.95], [0.85, 8.536, 22.643], [7.023, 8.184, 15.2], [5.102, 9.463, 16.1], [7.17, 4.067, 18.079], [4.66, 5.039, 21.1], [8.539, 8.543, 22.579], [8.502, 10.29, 20.624], [5.009, 4.113, 16.557], [5.779, 3.292, 20.803], [3.289, 1.543, 22.582], [8.508, 6.801, 20.614], [3.864, 7.233, 16.338], [0.535, 6.795, 20.814], [5.347, 3.143, 18.201], [1.975, 2.363, 17.367], [5.773, 1.495, 16.794], [3.291, 8.534, 22.57], [7.249, 6.792, 22.196], [7.767, 1.524, 18.256], [9.915, 5.047, 21.101], [5.694, 6.115, 14.827], [4.539, 8.509, 18.969], [7.244, 3.296, 22.196], [3.256, 6.772, 20.622], [8.34, 9.36, 14.256], [1.916, 0.862, 18.571], [9.915, 8.542, 21.113], [3.25, 10.296, 20.625], [3.25, 3.283, 20.616], [3.289, 5.03, 22.576], [9.916, 1.544, 21.108], [0.848, 1.545, 22.638], [0.846, 5.045, 22.634], [7.247, 10.294, 22.204], [1.507, 9.426, 16.003], [9.583, 2.753, 16.68], [0.527, 3.294, 20.817], [2.0, 10.29, 22.213], [6.1, 8.54, 22.628], [0.528, 10.292, 20.83], [8.945, 3.168, 18.524], [6.646, 5.105, 16.248], [6.094, 5.043, 22.625], [1.568, 0.909, 14.846], [8.536, 5.051, 22.567], [7.758, 7.394, 18.624], [7.567, 1.595, 15.898], [9.773, 1.72, 14.456], [0.474, 10.394, 17.5], [1.999, 6.786, 22.207], [8.988, 10.358, 18.271], [2.462, 8.781, 14.428], [4.658, 1.544, 21.106], [1.906, 6.308, 18.245], [6.096, 1.549, 22.629], [0.589, 7.697, 16.511], [7.064, 9.265, 18.336], [4.667, 8.538, 21.103], [0.83, 2.684, 15.759], [5.774, 10.293, 20.819], [10.203, 1.541, 19.078], [1.999, 3.29, 22.205], [5.781, 6.789, 20.805], [4.558, 4.906, 19.011], [9.111, 3.646, 14.046], [7.154, 0.58, 14.211], [7.587, 3.619, 15.244], [0.788, 3.72, 13.951], [0.295, 6.131, 17.439], [7.303, 1.188, 12.315], [5.217, 7.861, 15.166], [8.514, 10.32, 16.288], [8.811, 6.452, 17.197], [10.366, 9.651, 14.498], [6.118, 6.652, 17.636], [9.52, 8.479, 18.963]]}, "structure_after_r2SCAN": {"cell_angstrom": [10.5, 10.5, 28.0], "elements": "Si Si Si O Si O Si O O O O Si Si Si Si O O Si O Si Si O O Si O Si O O Si O O Si O Si O Si Si O Si Si Si O O O O O O O O Si O O O O Si O O O O O O O O O O O O O O O O O O Hf Hf O O O O O O O O O Hf O O O O O O O O Hf O O O Hf O Hf O O Hf O Hf Hf Hf O O O Hf O O Hf Hf O O Hf O O Hf Hf O O O Hf Hf O O Hf Hf O Hf O O O O Hf Hf O O Hf O O Mg O O O W Mg W O O O O O", "tags": "101111000111011101011101101001101000010001110000010101001001000001010111211112112111222122212111221211221122222222112222112121111211212112121221111111111111", "positions_angstrom": [[2.955, 6.232, 11.477], [4.583, 10.281, 6.282], [5.755, 5.671, 11.179], [2.299, 2.357, 12.286], [9.702, 10.282, 11.081], [8.361, 4.101, 10.192], [7.96, 3.932, 8.667], [3.571, 0.845, 5.524], [2.392, 4.998, 7.786], [0.564, 4.735, 16.22], [5.829, 6.66, 9.882], [8.509, 6.475, 12.155], [2.43, 1.911, 6.04], [3.238, 1.231, 11.624], [5.571, 2.529, 10.487], [2.94, 0.877, 10.065], [4.439, 0.126, 7.884], [1.345, 3.647, 12.381], [9.932, 1.533, 7.54], [9.162, 3.704, 11.483], [0.24, 0.5, 13.774], [4.422, 5.934, 12.042], [4.771, 2.489, 9.062], [3.185, 8.815, 12.937], [5.78, 4.104, 10.823], [3.667, 1.329, 8.686], [3.112, 6.219, 9.879], [2.744, 3.464, 5.612], [8.448, 7.494, 6.838], [8.845, 7.527, 13.285], [3.2, 10.321, 12.41], [3.612, 7.319, 6.569], [1.989, 5.099, 12.097], [7.721, 10.218, 6.1], [0.664, 5.128, 5.92], [2.115, 6.365, 8.617], [6.062, 6.389, 8.307], [8.449, 2.639, 12.409], [2.249, 4.91, 6.161], [8.604, 1.15, 8.394], [9.87, 1.815, 5.936], [4.687, 1.915, 11.746], [10.347, 8.983, 10.344], [8.932, 6.865, 10.636], [9.361, 3.34, 5.599], [0.924, 1.578, 5.471], [7.606, 2.42, 8.209], [9.434, 7.773, 8.116], [8.337, 8.736, 5.798], [9.97, 7.575, 9.62], [4.711, 6.505, 7.447], [6.797, 1.558, 10.5], [7.852, 10.403, 7.713], [8.482, 9.992, 12.136], [9.651, 4.77, 6.342], [9.295, 4.494, 7.915], [0.718, 6.578, 9.401], [6.132, 10.405, 5.755], [3.072, 6.178, 5.512], [9.208, 5.021, 12.531], [4.128, 8.732, 5.982], [7.008, 7.414, 7.532], [8.808, 6.131, 6.008], [6.715, 4.896, 8.297], [2.352, 7.602, 7.578], [0.33, 0.416, 12.147], [8.712, 0.802, 5.357], [2.533, 7.74, 11.932], [2.51, 1.845, 7.668], [9.237, 0.781, 9.879], [6.941, 6.121, 12.155], [0.222, 3.408, 11.23], [8.333, 1.362, 22.437], [3.829, 6.547, 18.144], [5.039, 10.05, 17.78], [2.854, 9.952, 17.293], [4.742, 8.352, 13.315], [8.303, 3.112, 20.483], [9.828, 4.829, 18.755], [4.197, 1.232, 18.832], [0.648, 8.348, 22.511], [6.913, 8.051, 15.081], [4.994, 9.326, 15.977], [6.932, 3.796, 17.934], [4.458, 4.85, 20.967], [8.337, 8.354, 22.447], [8.3, 10.101, 20.491], [4.79, 3.966, 16.385], [5.577, 3.103, 20.671], [3.087, 1.354, 22.449], [8.306, 6.612, 20.482], [3.759, 7.093, 16.211], [0.333, 6.606, 20.682], [5.061, 2.986, 18.026], [1.882, 2.2, 17.311], [5.603, 1.334, 16.704], [3.089, 8.345, 22.437], [7.047, 6.603, 22.063], [7.678, 1.305, 18.033], [9.713, 4.858, 20.968], [5.562, 5.991, 14.708], [4.391, 8.33, 18.845], [7.042, 3.107, 22.063], [3.054, 6.583, 20.489], [8.287, 9.245, 14.187], [1.839, 0.67, 18.482], [9.713, 8.353, 20.98], [3.048, 10.107, 20.492], [3.048, 3.094, 20.483], [3.087, 4.841, 22.443], [9.714, 1.355, 20.975], [0.646, 1.356, 22.506], [0.644, 4.856, 22.501], [7.045, 10.105, 22.071], [1.404, 9.256, 15.884], [9.474, 2.719, 16.563], [0.325, 3.105, 20.685], [1.798, 10.101, 22.081], [5.898, 8.351, 22.495], [0.326, 10.103, 20.697], [8.772, 3.003, 18.392], [6.455, 4.917, 16.118], [5.892, 4.854, 22.492], [1.522, 0.803, 14.789], [8.334, 4.862, 22.434], [7.597, 7.203, 18.48], [7.412, 1.442, 15.814], [9.711, 1.577, 14.43], [0.389, 10.196, 17.424], [1.797, 6.597, 22.074], [8.887, 10.161, 18.121], [2.507, 8.695, 14.373], [4.456, 1.355, 20.973], [1.71, 6.253, 18.16], [5.894, 1.36, 22.496], [0.406, 7.544, 16.331], [6.933, 9.074, 18.168], [4.465, 8.349, 20.97], [0.755, 2.571, 15.695], [5.572, 10.104, 20.687], [10.022, 1.373, 18.95], [1.797, 3.101, 22.072], [5.579, 6.6, 20.672], [4.33, 4.734, 18.876], [9.027, 3.508, 14.036], [7.055, 0.434, 14.124], [7.409, 3.428, 15.132], [0.722, 3.602, 13.895], [0.133, 6.017, 17.32], [7.284, 1.093, 12.26], [5.116, 7.75, 15.018], [8.451, 10.152, 16.145], [8.636, 6.277, 17.045], [10.345, 9.531, 14.389], [5.964, 6.419, 17.558], [9.382, 8.262, 18.827]]}, "run_times": ["melt and quench of 2 cells with the learned potential PET-MAD, 64 runs (156 atoms): 2,168 to 6,032 s each on 4 vCPUs (AMD EPYC, Intel Xeon).", "r²SCAN relaxation, 128 runs (156 atoms): 76 to 901 s each on 16 vCPUs (AMD EPYC, Intel Xeon).", "HSE06 single point, 4 runs (156 atoms): 387 to 695 s each on 16 vCPUs (AMD EPYC)."]}